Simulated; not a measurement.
{"formula": "Ge5Te6", "space_group": "R-3m", "property": "shifts of the vibrations at Γ with pressure", "method": {"name": "harmonic modes at Γ, from force constants by displacements in r²SCAN+rVV10, in cells with 2% less and more volume, with the shape and atoms relaxed", "program": "The DFT code, with our own scripts for the modes and their slopes", "known_error": "In our only test on a metal, Sb, the slope was nearly twice the measured one, while in 14 insulators without moments, half of 62 measured slopes, all under 10 cm⁻¹ per GPa, were met within 0.4."}, "notes": ["A Grüneisen parameter is −d ln ν/d ln V, and a slope is that times the frequency over the bulk modulus, both at zero pressure and 0 K.", "Under 50 cm⁻¹ neither a Grüneisen parameter nor a slope counts as a value, since a small error in the forces can change them much.", "In our tests, two codes' Grüneisen parameters differed by up to 0.15 for lines above 170 cm⁻¹, and mostly by up to 0.4 for those from 90 to 150, and none under 90 was compared. For a line near 90 cm⁻¹ that pressure softens fast, they were −5.9 and −4.4.", "In our tests on 20 non-magnetic metals in r²SCAN, 1.5 times the k-points along each axis changed the highest line's Grüneisen parameter by 3% or less in 18, and by 10 and 14% in the other two.", "The k-points can move a metal's low modes far: in our tests a denser mesh raised one by half in one metal, and made a large imaginary one real in another.", "The values leave out spin–orbit coupling."], "caution": "Some of these results are doubtful; see the notes after them.", "structure": {"cell": {"a": 4.071, "c": 62.093}, "sites": [["Ge", "3a", 0, 0, 0], ["Ge", "6c", 0, 0, 0.2754], ["Ge", "6c", 0, 0, 0.451], ["Te", "6c", 0, 0, 0.0833], ["Te", "6c", 0, 0, 0.1918], ["Te", "6c", 0, 0, 0.3609]], "relaxed_in": "r²SCAN+rVV10", "starting_structure": "a calculated one, made by putting other elements into a structure from the Materials Project or the Crystallography Open Database and relaxing it with the learned potential PET-OMat"}, "values": {"highest_mode_slope_cm-1_per_GPa": 1.7, "highest_mode_gruneisen_parameter": 0.32, "least_gruneisen_parameter_of_modes_from_50_cm-1": 0.32, "modes": [{"frequency_cm-1": 23, "symmetry": "Eg", "allowed_in": "Raman", "gruneisen_parameter": null, "slope_cm-1_per_GPa": null, "kinetic_energy_and_motion": "Te 61%, Ge 39%"}, {"frequency_cm-1": 34, "symmetry": "Eu", "allowed_in": "infrared", "gruneisen_parameter": null, "slope_cm-1_per_GPa": null, "kinetic_energy_and_motion": "Te 66%, Ge 34%"}, {"frequency_cm-1": 35, "symmetry": "A2u", "allowed_in": "infrared", "gruneisen_parameter": null, "slope_cm-1_per_GPa": null, "kinetic_energy_and_motion": "Te 79%, Ge 21%"}, {"frequency_cm-1": 39, "symmetry": "A1g", "allowed_in": "Raman", "gruneisen_parameter": null, "slope_cm-1_per_GPa": null, "kinetic_energy_and_motion": "Te 66%, Ge 34%"}, {"frequency_cm-1": 53, "symmetry": "Eg", "allowed_in": "Raman", "gruneisen_parameter": 3.4, "slope_cm-1_per_GPa": 4.7, "kinetic_energy_and_motion": "Te 61%, Ge 39%"}, {"frequency_cm-1": 69, "symmetry": "A1g", "allowed_in": "Raman", "gruneisen_parameter": 3.7, "slope_cm-1_per_GPa": 6.8, "kinetic_energy_and_motion": "Te 77%, Ge 23%"}, {"frequency_cm-1": 71, "symmetry": "Eu", "allowed_in": "infrared", "gruneisen_parameter": 3.0, "slope_cm-1_per_GPa": 5.7, "kinetic_energy_and_motion": "Te 60%, Ge 40%"}, {"frequency_cm-1": 80, "symmetry": "Eu", "allowed_in": "infrared", "gruneisen_parameter": 2.2, "slope_cm-1_per_GPa": 4.6, "kinetic_energy_and_motion": "Ge 71%, Te 29%; stretches Ge–Te"}, {"frequency_cm-1": 82, "symmetry": "A2u", "allowed_in": "infrared", "gruneisen_parameter": 4.0, "slope_cm-1_per_GPa": 8.6, "kinetic_energy_and_motion": "Te 68%, Ge 32%"}, {"frequency_cm-1": 106, "symmetry": "Eg", "allowed_in": "Raman", "gruneisen_parameter": 1.3, "slope_cm-1_per_GPa": 3.7, "kinetic_energy_and_motion": "Te 95%"}, {"frequency_cm-1": 110, "symmetry": "A2u", "allowed_in": "infrared", "gruneisen_parameter": 0.4, "slope_cm-1_per_GPa": 1.1, "kinetic_energy_and_motion": "Ge 64%, Te 36%; stretches Ge–Te"}, {"frequency_cm-1": 115, "symmetry": "A1g", "allowed_in": "Raman", "gruneisen_parameter": 1.8, "slope_cm-1_per_GPa": 5.4, "kinetic_energy_and_motion": "Te 97%"}, {"frequency_cm-1": 121, "symmetry": "Eg", "allowed_in": "Raman", "gruneisen_parameter": 0.6, "slope_cm-1_per_GPa": 1.9, "kinetic_energy_and_motion": "Ge 58%, Te 42%; stretches Ge–Te"}, {"frequency_cm-1": 133, "symmetry": "Eu", "allowed_in": "infrared", "gruneisen_parameter": 0.8, "slope_cm-1_per_GPa": 2.7, "kinetic_energy_and_motion": "Ge 63%, Te 37%; stretches Ge–Te"}, {"frequency_cm-1": 151, "symmetry": "Eu", "allowed_in": "infrared", "gruneisen_parameter": 0.5, "slope_cm-1_per_GPa": 1.8, "kinetic_energy_and_motion": "Ge 60%, Te 40%; stretches Ge–Te"}, {"frequency_cm-1": 151, "symmetry": "Eg", "allowed_in": "Raman", "gruneisen_parameter": 0.5, "slope_cm-1_per_GPa": 1.9, "kinetic_energy_and_motion": "Ge 58%, Te 42%; stretches Ge–Te"}, {"frequency_cm-1": 164, "symmetry": "A1g", "allowed_in": "Raman", "gruneisen_parameter": 0.4, "slope_cm-1_per_GPa": 1.8, "kinetic_energy_and_motion": "Ge 72%, Te 28%; stretches Ge–Te"}, {"frequency_cm-1": 182, "symmetry": "A2u", "allowed_in": "infrared", "gruneisen_parameter": 0.45, "slope_cm-1_per_GPa": 2.2, "kinetic_energy_and_motion": "Ge 80%, Te 20%; stretches Ge–Te"}, {"frequency_cm-1": 199, "symmetry": "A2u", "allowed_in": "infrared", "gruneisen_parameter": 0.33, "slope_cm-1_per_GPa": 1.7, "kinetic_energy_and_motion": "Ge 70%, Te 30%; stretches Ge–Te"}, {"frequency_cm-1": 199, "symmetry": "A1g", "allowed_in": "Raman", "gruneisen_parameter": 0.32, "slope_cm-1_per_GPa": 1.7, "kinetic_energy_and_motion": "Ge 68%, Te 32%; stretches Ge–Te"}], "bulk_modulus_GPa": 38, "percent_change_of_axes_for_1_percent_of_volume": {"a": 0.21, "c": 0.58}}, "ground_state": {"method": "r²SCAN+rVV10", "program": "dft", "energy_above_hull_meV_per_atom": 24, "magnetic_order": "none"}, "notes_on_the_results": {"notes": ["If it's really a metal, free electrons largely hide the infrared lines.", "A separate calculation of its harmonic spectrum, by frozen waves, found no imaginary mode at its own wavevectors."]}, "run_times": {"this_property": ["r²SCAN+rVV10 relaxation in a fixed cell, 7 runs (11 atoms, 361 k-points): from 12 s to 24 s (both of those: 4 steps) on 16 vCPUs, summing to 1.9 min.", "r²SCAN+rVV10 finite-difference Γ-point phonons with their ground state, 3 runs (11 atoms, 361 k-points): 7.0 to 11 min each on 16 vCPUs, summing to 26 min.", "Together these used 7.4 vCPU-hours."]}}